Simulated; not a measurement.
{"material": "amorphous Al₇₇Ti₂₃ oxide", "nominal_atomic_percent": {"Al": 29.45, "O": 61.76, "Ti": 8.8}, "how_its_cells_were_made": "The learned potential PET-MAD-S 1.6 cooled 6 melts of about 102 atoms (starting temperature 2900 to 3800 K) at 63 to 84 K/ps, with its pressure corrected to DFT's, to 45% of their starting temperature, and then to 300 K in a few ps. VASP, in r²SCAN+rVV10 without spin, then relaxed each glass's atoms and volume at 0 K. Springs kept the hot anions from pairing. So fast a quench leaves more disorder than a real glass has, and the composition may really crystallise or unmix.", "cell": "Number 2 of 6. One cell's values scatter about the glass's.", "atoms_in_the_cell": {"Al": 30, "O": 63, "Ti": 9}, "structure": {"method": "A learned potential's quench, last relaxed in r²SCAN+rVV10 by our DFT code.", "cubic_cell_side_angstrom": 10.357, "positions_angstrom": {"Al": [[3.68, 7.06, 1.29], [1.16, 7.52, 4.49], [7.69, 8.7, 7.74], [0.67, 8.51, 1.34], [3.74, 5.96, 4.31], [10.19, 2.83, 2.65], [1.88, 3.26, 5.42], [6.27, 6.96, 2.55], [0.65, 0.76, 9.41], [9.01, 5.66, 4.16], [3.14, 1.31, 7.88], [8.29, 4.65, 1.46], [0.38, 4.45, 8.17], [3.22, 8.86, 5.8], [8.36, 9.78, 0.19], [6.69, 3.3, 5.0], [4.83, 9.59, 3.13], [7.35, 8.03, 4.74], [5.07, 9.76, 7.74], [7.22, 4.17, 8.06], [9.54, 6.81, 9.65], [5.59, 8.79, 10.29], [6.64, 6.28, 10.21], [7.92, 0.48, 5.82], [9.52, 3.3, 5.87], [6.09, 1.55, 9.73], [8.93, 2.17, 8.5], [1.63, 3.04, 10.24], [7.04, 1.85, 2.66], [4.34, 3.88, 6.41]], "O": [[6.7, 10.15, 6.92], [4.97, 2.57, 5.23], [0.25, 3.21, 4.34], [4.73, 6.74, 10.2], [4.68, 3.97, 10.04], [2.69, 5.66, 0.75], [4.61, 9.0, 1.47], [8.26, 4.29, 5.03], [2.86, 0.64, 2.08], [6.56, 5.25, 1.46], [0.79, 8.88, 3.18], [0.14, 2.71, 9.27], [0.15, 0.47, 4.74], [8.93, 3.94, 7.71], [1.39, 8.83, 5.89], [5.44, 0.87, 3.14], [8.41, 5.56, 10.31], [6.13, 8.37, 8.61], [0.71, 3.85, 6.58], [9.22, 0.63, 9.49], [0.24, 1.09, 2.43], [4.86, 1.24, 8.54], [8.24, 9.53, 4.52], [7.97, 0.45, 2.07], [8.63, 8.31, 9.32], [2.42, 8.24, 1.27], [3.4, 9.68, 4.17], [1.72, 6.17, 3.18], [7.27, 7.49, 6.41], [2.38, 1.49, 9.82], [0.24, 6.9, 0.74], [1.27, 0.66, 7.75], [1.09, 9.74, 0.06], [0.97, 3.58, 1.43], [6.74, 7.71, 0.95], [6.59, 5.73, 8.53], [6.2, 3.86, 6.69], [0.12, 6.12, 8.44], [5.93, 8.38, 3.71], [3.18, 4.43, 4.99], [9.1, 9.47, 6.92], [9.59, 5.16, 2.54], [2.02, 4.32, 9.11], [4.57, 8.15, 6.75], [4.54, 6.34, 2.69], [8.49, 2.98, 2.03], [4.12, 5.34, 7.6], [2.47, 1.83, 4.43], [7.55, 1.75, 4.58], [3.6, 10.31, 6.82], [6.67, 10.28, 10.18], [3.02, 2.79, 6.94], [4.03, 9.45, 9.47], [6.03, 2.24, 1.03], [7.64, 6.65, 3.64], [6.11, 3.4, 3.23], [9.34, 9.02, 1.48], [9.06, 1.68, 6.71], [10.05, 6.75, 4.93], [7.29, 2.65, 9.03], [3.68, 3.34, 2.32], [5.26, 5.93, 5.31], [2.87, 7.29, 4.97]], "Ti": [[1.8, 0.3, 3.55], [5.21, 3.8, 1.52], [9.33, 10.12, 3.05], [2.96, 9.93, 0.51], [4.2, 2.15, 3.67], [3.64, 5.24, 9.38], [5.56, 6.65, 6.94], [0.29, 10.15, 6.43], [1.07, 5.52, 1.72]]}}, "density": {"method": "The volume that VASP's r²SCAN+rVV10 gave after the learned potential's quench.", "known_error": "It was 4% from the measured density (root mean square) in 45 oxide glasses and dense films.", "g_per_cm3": 3.36}, "thermal_conductivity": {"method": "Calculated by the harmonic theory of Allen and Feldman, in r²SCAN+rVV10 without spin, by our plane-wave PAW DFT code. That relaxed the cell's atoms again at its volume, to 0.003 eV/Å, and found its force constants by perturbation theory, at 500 eV and Γ. They were interpolated to 4×4×4 wavevectors, with the long-ranged forces of the Born charges. A mode's diffusivity sums its couplings to the others by the heat flux, and we gave that sum's delta function a Gaussian's standard deviation of 1.4 meV, which is four spacings of the lower half of the modes. The modes have Bose–Einstein statistics, and the structure is frozen at every temperature. Anharmonicity, the long free paths of sound waves, any electrons' heat and a film's interfaces are left out.", "known_error": "It usually reads low, and it failed its check on films. For about 55 bulk oxide glasses at room temperature, it gave a median 0.8 of the measured value, and 0.65 to 1.1 for eight in ten. About a quarter of those were measured as diffusivities, which we multiplied by our own heat capacities. For 19 oxide and nitride films the median was 0.8 too, but that range was 0.5 to 1.6, and it predicted the changes between one laboratory's films no better than assuming none. In–Zn and In–Ga–Zn oxides read 0.45 to 0.75, and no oxide of Hf or Zr could be checked. Other temperatures are nearly unchecked, and the cold values can be much lower still, as Si₃N₄'s was at 100 K.", "at_300_k_w_per_m_k": 1.43, "along_x_y_and_z_at_300_k_w_per_m_k": [1.54, 1.33, 1.42], "by_temperature_w_per_m_k": {"100 K": 0.555, "150 K": 0.873, "200 K": 1.12, "250 K": 1.3, "300 K": 1.43, "400 K": 1.6, "500 K": 1.7, "600 K": 1.76}}, "dielectric_response": {"method": "Perturbation theory in r²SCAN+rVV10 by our DFT code, on a shifted 2×2×2 mesh, with the ions' part from the harmonic modes at Γ. One soft mode can dominate that part in a cell.", "known_error": "These weren't themselves checked against measurements. In 356 oxide cells both constants were a median 2% above those of a method in VASP, whose static constant erred by about 25% against measured oxides. That one was 1.6 to 1.8 times too high for five of nine films with much La or Zr, and only 0.4 to 0.6 of the four highest measured constants, those of Nb₂O₅, SrTa₂O₆, LaLuO₃ and a bismuth borate.", "electronic_dielectric_constant": 3.41, "static_dielectric_constant": 14.0, "mean_born_charges_e": {"Al": 2.94, "O": -2.01, "Ti": 4.25}}, "run_times": ["r²SCAN+rVV10 relaxation, perturbation theory with a field and Allen–Feldman sums in our DFT code (102 atoms): 339 s on 16 vCPUs (AMD EPYC)."]}